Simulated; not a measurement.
{"formula": "BaGeO3", "space_group": "C2/c", "property": "Bader charges", "method": {"name": "r²SCAN, with Bader's analysis of the density", "program": "our DFT code", "known_error": "In our tests on over 100 crystals, our DFT code's and VASP's mean charges of an element differed by 0.01 e in the median, and by about 0.3 e at most, in perchlorates, where our DFT code's match a calculation with all the electrons."}, "notes": ["A Bader charge is not an oxidation state: in a salt it's usually smaller, and in an alloy it also counts how the atoms share the space.", "Our own script averages the atoms' charges, and gives any maximum of the density on a bond between two like atoms of a non-metal or metalloid to those atoms.", "The remaining notes are on the crystal's structure and ground state.", "The gap in r²SCAN is typically 20 to 30% too narrow, by our tests."], "caution": "The crystal's structure or ground state is in some doubt; see the notes after the results.", "values": {"mean_charges_e": {"Ba": 1.64, "Ge": 2.42, "O": -1.35}, "mean_basin_volumes_Å3": {"Ba": 24.0, "Ge": 8.5, "O": 16.7}}, "structure": {"cell": {"a": 11.072, "b": 11.688, "c": 5.11, "beta": 90.92}, "sites": [["Ba", "4e", 0, 0.1099, 0.25], ["Ba", "4e", 0, 0.6773, 0.25], ["Ge", "8f", 0.225, 0.4117, 0.2769], ["O", "8f", 0.1202, 0.1026, 0.7391], ["O", "8f", 0.1303, 0.2986, 0.2168], ["O", "8f", 0.1791, 0.4629, 0.5938]], "relaxed_in": "r²SCAN", "starting_structure": "a guess, made by putting other elements into another crystal's structure, and relaxing or resizing it with learned potentials"}, "ground_state": {"method": "r²SCAN", "program": "our DFT code", "energy_above_hull_meV_per_atom": 63, "magnetic_order": "none"}, "notes_on_the_results": {"notes": ["The remaining notes are on the crystal's structure and ground state.", "The crystal lies 63 meV per atom above another structure of this formula, one from OQMD in space group C2/c too but with its atoms arranged differently.", "Another structure of this formula, one from the Materials Project in space group P2_12_12_1, lies 48 meV per atom below the crystal."]}, "run_times": {"this_property": ["Our DFT code, r²SCAN single point with Bader charges (20 atoms, 135 k-points): 15 s on 16 vCPUs (AMD EPYC)."]}}